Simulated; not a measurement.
{"formula": "Cr2Rh9Zn", "space_group": "P4/mmm", "property": "magnetic ground state among collinear orders", "method": {"name": "r²SCAN", "program": "dft", "known_error": "On metals of V to Ni other than oxides and halides in our tests, it told rightly whether a magnet has a net moment or is an antiferromagnet in 82 of 96, made strong magnets' net moments 14% too large on average, and gave moments to 13 of 22 that have no magnetic order. Its competing phases and elements may have used any of our builds. Put on one zero, their energies agreed within 0.13 meV per atom in nine of ten, but about one magnetic run in fifty ended in another state."}, "notes": ["The moments are spins alone, and a site's is that within a sphere whose radius is about 0.4 of its atom's shortest bond.", "r²SCAN puts the magnetic metals Cr, Fe and Co too low in energy beside many of their compounds, so one that has been made can seem unstable, most of all where that element is among its competing phases.", "Plain r²SCAN's moments in the antiferromagnetic metals that we tested were about right where the measured ones are large, but 1 to 2 μB too high where those are about 2 μB or less. Plain r²SCAN also gives moments, small or large, to many metals that have no magnetic order."], "caution": "Some of these results are doubtful; see the notes after them.", "values": {"magnetic_order": "antiferromagnetic", "kind_of_order_is_decided_in_this_method": true, "net_moment_μB_per_formula_unit": 0.0, "site_moments_μB": {"Cr": [2.63, -2.63]}, "list_of_orders": [{"order": "spins opposed in none of the Cr–Cr pairs at 3.78 Å, none at 3.88 Å and all at 7.51 Å", "energy_meV_per_magnetic_atom": -16.0}, {"order": "the ground state's order (spins opposed in all of the Cr–Cr pairs at 3.78 Å, all at 3.88 Å and all at 7.51 Å)", "energy_meV_per_magnetic_atom": -15.8}, {"order": "parallel spins", "energy_meV_per_magnetic_atom": 0}, {"order": "spins opposed in all of the Cr–Cr pairs at 3.78 Å, all at 3.88 Å and none at 7.51 Å", "energy_meV_per_magnetic_atom": 1.5}]}, "structure": {"cell": {"a": 3.783, "c": 11.383}, "sites": [["Cr", "2g", 0, 0, 0.3305], ["Rh", "1c", 0.5, 0.5, 0], ["Rh", "2e", 0, 0.5, 0.5], ["Rh", "2h", 0.5, 0.5, 0.3352], ["Rh", "4i", 0, 0.5, 0.1698], ["Zn", "1a", 0, 0, 0]], "relaxed_in": "r²SCAN", "starting_structure": "a calculated one from the Alexandria database"}, "ground_state": {"method": "r²SCAN", "program": "dft", "energy_above_hull_meV_per_atom": 23}, "notes_on_the_results": {"notes": ["By their coarse meshes of k-points, the list's energies can be several meV off.", "Spins are opposed in all of the Cr–Cr pairs at 3.78 Å and in all at 3.86 Å.", "This is the lowest state found from 14 collinear starts. The list's distances and energies, per Cr, are from rougher runs with fewer k-points, on the structure relaxed from parallel spins. With the two compared states relaxed and with the full k-points, this state lies 23 meV per Cr below parallel spins. The order that is lowest in the list has no final run to set against this one, so the pattern of the opposed spins is in doubt. The list leaves out further states, from +16.8 up."]}}